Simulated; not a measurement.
{"formula": "Lu5NiPb3", "space_group": "P6_3/mcm", "property": "electric field gradients and quadrupole couplings", "method": {"name": "r²SCAN", "program": "our DFT code", "known_error": "In our tests on 74 crystals, 83 quadrupole couplings of various elements lay typically 10% from the measured ones, and within 25% four times in five, though small ones can be far off."}, "notes": ["The gradients are for atoms at rest. Vzz is the tensor's principal value of largest size. A coupling is the size of eQVzz/h, for the isotope's tabulated quadrupole moment Q (Stone, IAEA, INDC(NDS)-0833, 2021). A site's number counts its element's sites in the structure's order.", "Spin–orbit coupling is left out, which can move the gradients at and beside Lu and Pb. In our tests it moved some heavy elements' by next to nothing, and Bi's in Bi₂Se₃ by over half.", "The gradient at Ni is less sure than the known error says. In our repeats of gradients over 0.3 × 10²¹ V/m² that passed our other checks, our DFT code's and VASP's sizes differed by over a quarter at 17 of 48 sites of Ni and 12 of 44 of Ir, against 4% of all others.", "We haven't compared a gradient at Pb with measurement, so the known error doesn't cover it."], "caution": "Some of these results are doubtful; see the notes after them.", "structure": {"cell": {"a": 8.919, "c": 6.533}, "sites": [["Lu", "4d", "1/3", "2/3", 0], ["Lu", "6g", 0.2364, 0, 0.25], ["Ni", "2b", 0, 0, 0], ["Pb", "6g", 0.6001, 0, 0.25]], "relaxed_in": "r²SCAN", "starting_structure": "a calculated one from the Materials Project"}, "values": {"sites": {"Lu1": {"Vzz_1e21_V_per_m2": -3.15, "asymmetry": 0.0, "Vzz_axis": "along c (towards a neighbouring Lu)", "isotope": "175Lu", "quadrupole_coupling_size_MHz": 266, "highest_NQR_line_MHz": 57.0}, "Lu2": {"Vzz_1e21_V_per_m2": -8.56, "asymmetry": 0.59, "Vzz_axis": "at right angles to c", "isotope": "175Lu", "quadrupole_coupling_size_MHz": 722, "highest_NQR_line_MHz": 149}, "Ni": {"Vzz_1e21_V_per_m2": -2.29, "asymmetry": 0.0, "isotope": "61Ni", "quadrupole_coupling_size_MHz": 8.95, "highest_NQR_line_MHz": 4.48}, "Pb": {"Vzz_1e21_V_per_m2": 27.8, "asymmetry": 0.31}}}, "ground_state": {"method": "r²SCAN", "program": "our DFT code", "energy_above_hull_meV_per_atom": 12, "magnetic_order": "none"}, "notes_on_the_results": {"notes": ["At Ni and Pb, a coarser mesh of k-points may change the gradient by up to a quarter, or by 0.04 × 10²¹ V/m² where it is small."]}, "run_times": {"this_property": ["Our DFT code, r²SCAN single point with electric field gradients, 2 runs (18 atoms): 30 s (288 k-points) and 60 s (490 k-points) on 16 vCPUs."]}}